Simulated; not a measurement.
{"formula": "Ba2Zn6Sn3", "space_group": "P-62m", "property": "Bader charges", "method": {"name": "r²SCAN, with Bader's analysis of the density", "program": "our DFT code", "known_error": "In our tests on over 100 crystals, our DFT code's and VASP's mean charges of an element differed by 0.01 e in the median, and by about 0.3 e at most, in perchlorates, where our DFT code's match a calculation with all the electrons."}, "notes": ["A Bader charge is not an oxidation state: in a salt it's usually smaller, and in an alloy it also counts how the atoms share the space.", "Our own script averages the atoms' charges, and gives any maximum of the density on a bond between two like atoms of a non-metal or metalloid to those atoms.", "Electrons between the atoms, as in an electride, count as an atom's unless the density has a maximum there.", "The values leave out spin–orbit coupling."], "values": {"mean_charges_e": {"Ba": 1.23, "Zn": -0.06, "Sn": -0.7}, "mean_basin_volumes_Å3": {"Ba": 27.6, "Zn": 20.3, "Sn": 31.1}}, "structure": {"cell": {"a": 8.236, "c": 4.602}, "sites": [["Ba", "2c", "1/3", "2/3", 0], ["Zn", "3f", 0.1752, 0, 0], ["Zn", "3g", 0.6973, 0, 0.5], ["Sn", "3g", 0.3512, 0, 0.5]], "relaxed_in": "r²SCAN", "starting_structure": "a calculated one from the Alexandria database"}, "ground_state": {"method": "r²SCAN", "program": "our DFT code", "energy_above_hull_meV_per_atom": 82, "magnetic_order": "none"}, "run_times": {"this_property": ["Our DFT code, r²SCAN single point with Bader charges (11 atoms, 396 k-points): 54 s on 4 vCPUs (Intel Xeon)."]}}